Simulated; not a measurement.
{"formula": "Bi12MnO20", "space_group": "C2", "property": "a calculation that gave no result", "of": {"calculation": "the electrons' response", "settings": {"functional": "hse06"}}, "method": {"name": "the electrons' response in HSE06, for the crystal as relaxed in r²SCAN+U (U = 1.7 eV on Mn)", "program": "dft"}, "notes": ["The remaining notes are on the crystal's structure and ground state.", "In our tests on oxides, the gap in r²SCAN with a U missed measured ones by 0.5 eV on average, and was about as often too wide as too narrow.", "r²SCAN+U can choose the wrong magnetic order, or give one to a crystal that really has none."], "caution": "The crystal's structure or ground state is in some doubt; see the notes after the results.", "structure": {"cell": {"a": 14.441, "b": 10.194, "c": 10.191, "beta": 134.83}, "sites": [["Bi", "4c", 0.0167, 0, 0.3354], ["Bi", "4c", 0.019, 0.648, 0.7005], ["Bi", "4c", 0.1744, 0.3089, 0.8511], ["Bi", "4c", 0.1761, 0.1439, 0.1942], ["Bi", "4c", 0.1786, 0.5048, 0.1616], ["Bi", "4c", 0.1881, 0.343, 0.5124], ["Mn", "2a", 0, 0.8256, 0], ["O", "4c", 0.0092, 0.4593, 0.258], ["O", "4c", 0.014, 0.1892, 0.7645], ["O", "4c", 0.0999, 0.9261, 0.0028], ["O", "4c", 0.1093, 0.7437, 0.2239], ["O", "4c", 0.1312, 0.071, 0.6204], ["O", "4c", 0.1351, 0.5761, 0.6473], ["O", "4c", 0.1955, 0.6336, 0.002], ["O", "4c", 0.197, 0.0244, 0.3955], ["O", "4c", 0.2463, 0.3166, 0.3765], ["O", "4c", 0.2457, 0.3399, 0.1115]], "relaxed_in": "r²SCAN+U (U = 1.7 eV on Mn)", "starting_structure": "a measured one from the Crystallography Open Database"}, "ground_state": {"method": "r²SCAN+U", "program": "dft", "energy_above_hull_meV_per_atom": 23, "magnetic_order": "ferromagnetic", "kind_of_order_is_decided_in_this_method": false}, "notes_on_the_results": {"notes": ["It was stopped before it finished.", "The remaining notes are on the crystal's structure and ground state.", "An atom of Mn has a shortest bond of 1.75 Å, against 1.91 in the starting structure. So it may have ended in a lower spin state than the real crystal's, and then the structure, moments and gap aren't the real one's.", "The crystal's relaxation began in space group I23 with 33 atoms in the primitive cell, and didn't keep that symmetry.", "The magnetic order is undecided, since the lowest states are too close to rank with confidence. The spins lie 8.8 Å or more apart and hardly couple, so they would be paramagnetic at all but the lowest temperatures.", "The gap depends on the order: in r²SCAN+U and on the same k-points, another state, with opposed spins and no net moment, has a gap that is 0.06 eV wider."]}, "run_times": {"this_calculation": ["HSE06 single point (33 atoms, 3×3×3 k-mesh, spin-polarised): 2.2 h on 16 vCPUs (AMD EPYC).", "HSE06 DFPT permittivity and Born charges with their ground state, unfinished (33 atoms, 3×3×3 k-mesh, spin-polarised): 15 h on 32 vCPUs (AMD EPYC).", "Together these used 509 vCPU-hours."]}}